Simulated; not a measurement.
{"formula": "ScNiGe2", "space_group": "R-3m", "property": "orbital make-up of the electronic states", "method": {"name": "r²SCAN, with Löwdin's projections of the states", "program": "our DFT code", "known_error": "In our tests on 61 crystals, our DFT code and VASP agreed within 0.05 eV on a centre and 1 point on a share nine times in ten, but another choice of orbitals often changes a share by 10 to 60% of itself, and typically moves a centre by 0.1 eV, or by 0.3 for an early metal's d and 0.7 for a metal's p."}, "notes": ["Our DFT code projects the states on free atoms' orbitals, made orthogonal by Löwdin's method, and our own script averages over energy, so counts and shares are approximate.", "A shell's centre is the mean energy of the middle 80% of its filled states, over all its element's atoms, and its marks are the means around their 10% and 90% points. Its count includes its share of the bonds, so a formally empty shell has one too.", "Energies are from the Fermi level, and states are counted down to −12 eV, or −17 for Sc 3d, Ge 4s and Ge 4p. A shell may have gaps between its marks, so its centre is a mean and needn't be a level. Weight in a distant band can pull a mark far out, and the centre too.", "Densities of states are of both spins, and are converged to about 5%, except beside narrow peaks and in dips. Those at the Fermi level are averaged over about 0.1 eV, so beside a steep edge they take in its tail.", "The rest of the states lies in shells that aren't named, such as most elements' outer s, or in no orbital, as between the atoms. Most metals' empty p shells aren't projected on, so their neighbours' counts and shares take in part of that weight.", "The d shell of Sc is wide enough to take in part of the neighbours' states, so its weight in the filled states and at the Fermi level can be too high."], "caution": "The crystal's structure or ground state is in some doubt; see the notes after the results.", "values": {"filled_shells": {"Sc 3d": {"electrons_per_atom": 2.0, "centre_eV": -2.38, "lower_mark_eV": -7.0, "upper_mark_eV": -0.4}, "Ni 3d": {"electrons_per_atom": 8.9, "centre_eV": -2.46, "lower_mark_eV": -4.2, "upper_mark_eV": -1.2}, "Ge 4s": {"electrons_per_atom": 1.4, "centre_eV": -9.33, "lower_mark_eV": -12.0, "upper_mark_eV": -5.0}, "Ge 4p": {"electrons_per_atom": 3.0, "centre_eV": -3.8, "lower_mark_eV": -7.9, "upper_mark_eV": -1.1}}, "states_at_the_fermi_level_per_eV_per_atom": 0.36, "mean_states_per_eV_per_atom_in_ranges_from_the_fermi_level": {"−1.5 to 0 eV": 0.53, "−0.3 to 0 eV": 0.33, "0 to 0.3 eV": 0.42, "0 to 1.5 eV": 0.41}, "shares_at_the_fermi_level_percent": {"Sc 3d": 46, "Ge 4p": 26, "Ni 3d": 22, "Ge 4s": 1, "the rest": 4}, "states_at_the_fermi_level_per_eV_per_atom_of_its_element": {"Sc 3d": 0.66, "Ni 3d": 0.32, "Ge 4s": 0.008, "Ge 4p": 0.19}}, "structure": {"cell": {"a": 3.902, "c": 14.636}, "sites": [["Sc", "3a", 0, 0, 0], ["Ni", "3b", 0, 0, 0.5], ["Ge", "6c", 0, 0, 0.2235]], "relaxed_in": "r²SCAN", "starting_structure": "a calculated one from the Alexandria database"}, "ground_state": {"method": "r²SCAN", "program": "our DFT code", "energy_above_hull_meV_per_atom": 72, "magnetic_order": "none"}, "notes_on_the_results": {"notes": ["Within 1.5 eV of the Fermi level the density of states, per eV and atom and averaged over about 0.1 eV, is highest (0.92) at −1.40 eV. Within 1.5 eV of the Fermi level it is lowest (0.14) at +0.75 eV.", "The remaining notes are on the crystal's structure and ground state.", "Another structure of this formula, one built by analogy with a form of LuNiGe₂, in space group Immm, lies 55 meV per atom below the crystal."]}, "run_times": {"this_property": ["Our DFT code, r²SCAN single point with density of states (4 atoms, 11×11×11 k-mesh, 20×20×20 k-mesh for the density of states): 10 s on 16 vCPUs (Intel Xeon)."]}}